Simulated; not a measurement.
{"formula": "Pd2GeSi", "space_group": "Pmc2_1", "property": "Bader charges", "method": {"name": "r²SCAN, with Bader's analysis of the density", "program": "our DFT code", "known_error": "In our tests on over 100 crystals, our DFT code's and VASP's mean charges of an element differed by 0.01 e in the median, and by about 0.3 e at most, in perchlorates, where our DFT code's match a calculation with all the electrons."}, "notes": ["A Bader charge is not an oxidation state: in a salt it's usually smaller, and in an alloy it also counts how the atoms share the space.", "Our own script averages the atoms' charges, and gives any maximum of the density on a bond between two like atoms of a non-metal or metalloid to those atoms.", "Electrons between the atoms, as in an electride, count as an atom's unless the density has a maximum there."], "caution": "The crystal's structure or ground state is in some doubt; see the notes after the results.", "values": {"mean_charges_e": {"Pd": -0.48, "Ge": 0.39, "Si": 0.57}, "mean_basin_volumes_Å3": {"Pd": 16.9, "Ge": 14.6, "Si": 13.5}}, "structure": {"cell": {"a": 3.514, "b": 6.213, "c": 5.664}, "sites": [["Pd", "2a", 0, 0.0554, 0], ["Pd", "2b", 0.5, 0.4363, 0.004], ["Ge", "2a", 0, 0.3259, 0.3254], ["Si", "2b", 0.5, 0.1734, 0.6878]], "relaxed_in": "r²SCAN", "starting_structure": "a calculated one from the Open Quantum Materials Database"}, "ground_state": {"method": "r²SCAN", "program": "our DFT code", "energy_above_hull_meV_per_atom": 62, "magnetic_order": "none"}, "notes_on_the_results": {"notes": ["The remaining notes are on the crystal's structure and ground state.", "Another structure of this formula, one from OQMD in space group P2_1/m, lies 13 meV per atom below the crystal."]}, "run_times": {"this_property": ["Our DFT code, r²SCAN single point with Bader charges (8 atoms, 672 k-points): 85 s on 4 vCPUs (Intel Xeon)."]}}